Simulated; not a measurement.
{"formula": "MnPdZnGa", "space_group": "F-43m", "property": "optical response and colour of a metal", "method": {"name": "r²SCAN", "program": "dft", "known_error": "In our tests on 21 metals, its reflectance near 633 nm missed the measured one by 4 percentage points in the median, but by 19 to 28 in copper, TiN and AuAl₂, and in an earlier test by 38 in VN."}, "notes": ["The spectrum is that of independent particles, without local fields or spin–orbit coupling. The free electrons' damping isn't calculated, but taken as 0.1 eV. The transitions between bands are smeared by 0.1 eV, and their lifetimes, which would smooth peaks and dips, are left out.", "A reflectance is a flat surface's at normal incidence, and the colour is that of its mirror reflection in daylight. They and ε are means over polarisations. The film is free-standing and has that mean ε, and the sunlight is AM1.5G. The sphere is far smaller than the wavelength, and a value for a range is a mean over photon energy. The dip is the lowest clear local minimum from 390 to 750 nm, and its place is only rough.", "These are the figures of the magnetic order that is given, and can change much with that order. The plasma energy and colour can be far off if the moments are false.", "The lowest plasmon is taken as the first energy at which ε₁ rises through zero with an ε₂ under 2, or under 5 if that zero is sharp. The strongest peak of energy loss can lie far higher. Over 8 eV ε₁ often grazes zero, so the plasmon can be many eV wide, and another zero could have counted. Its energy hasn't been tested against measurement.", "The remaining notes are on the crystal's structure and ground state.", "r²SCAN can give a metal moments that are too large, or that the real one lacks, and can choose the wrong order."], "structure": {"cell": {"a": 6.121}, "sites": [["Mn", "4a", 0, 0, 0], ["Pd", "4b", 0.5, 0.5, 0.5], ["Zn", "4c", 0.25, 0.25, 0.25], ["Ga", "4d", 0.75, 0.75, 0.75]], "relaxed_in": "r²SCAN", "starting_structure": "a calculated one from the Alexandria database"}, "values": {"unscreened_plasma_energy_of_free_electrons_eV": 6.64, "lowest_plasmon_eV": 14.09, "interband_onset_eV": null, "reflectance_percent": {"450 nm": 36, "550 nm": 37, "633 nm": 52, "650 nm": 53}, "permittivity_at_633_nm": {"ε1": -3.9, "ε2": 9.8}, "dip_in_reflectance": {"wavelength_nm": 520, "reflectance_percent": 35}, "interband_ε2": {"0.5 eV": 18, "0.75 eV": 10, "1 eV": 8.1, "1.25 eV": 7.7, "1.5 eV": 8.7, "2 eV": 8.7, "3 eV": 11, "5 eV": 9.8}, "plasmonic_quality_−ε1/ε2_at_633_nm": 0.4, "colour_CIELAB": {"L*": 70, "a*": 11, "b*": 5, "C*": 12}, "sunlight_absorbed_by_an_opaque_piece_percent": 40, "daylight_through_a_10_nm_film_percent": 46, "absorption_of_a_small_sphere_in_water_um2_per_um3": {"400 to 700 nm": 21, "700 to 1350 nm": 8.4}, "mean_interband_ε2_from_800_to_2500_nm": 9.5}, "ground_state": {"method": "r²SCAN", "program": "dft", "energy_above_hull_meV_per_atom": 51, "magnetic_order": "ferromagnetic"}, "notes_on_the_results": {"notes": ["The mean ε₁ first rises through zero at 2.23 eV, but with an ε₂ of 7.7 that is too damped to count as a plasmon. The lowest zero that is sharp, or has little loss, is the plasmon at 14.09 eV.", "Up to 8 eV, the mean ε₂ of the transitions between bands has local peaks of 11 at 1.8 eV and 12 at 3.4 eV. It is already over 1 at 0.3 eV, the lowest energy that is looked at, so no onset is given. A clear window, in which it stays under 1 just above the plasmon, is looked for only where the plasmon lies under 5 eV.", "Between 0.5 and 5 eV, a small sphere of it in water absorbs with its most prominent peak at 2.15 eV, where its cross-section for each volume is 27 μm² per μm³ and ε is −1.3 + 8.0i. By 5 eV that cross-section has risen further, to 45. The sphere's plasmon needs ε₁ near −3.5 and a small ε₂."]}, "run_times": {"this_property": ["r²SCAN single point with independent-particle optics (4 atoms, 15×15×15 k-mesh, 61 bands, k·p interpolation between the k-points, spin-polarised): 2.3 min on 4 vCPUs (Intel Xeon)."]}}